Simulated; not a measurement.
{"formula": "ZnCl2", "space_group": "P4_2/nmc", "property": "band gap under pressure", "method": {"name": "r²SCAN+rVV10, from cells of slightly less and more volume with the shape and atoms relaxed, at 0 K", "program": "dft", "known_error": "In our tests of r²SCAN on nine mostly stiff crystals without moments, the gap's dE/d ln V was on average 1.0 eV from the measured one and its dE/dP 7 meV per GPa, though a soft crystal's error per GPa can be many times that."}, "notes": ["Its molecules, chains or layers are only weakly bound to one another, so the modulus, and any slope per GPa, is rough.", "The remaining notes are on the crystal's structure and ground state.", "The gap of a halide in r²SCAN+rVV10 is typically 25 to 35% too narrow, by our tests."], "caution": "Some of these results are doubtful; see the notes after them.", "values": {"gap_slope_with_pressure_meV_per_GPa": -5.5, "gap_slope_with_log_volume_eV": 0.11, "least_direct_gap_slope_with_log_volume_eV": 0.11, "hydrostatic_bulk_modulus_GPa": 19.0}, "measured": ["Measured on ZnCl2 (distorted CdI2 type): bulk modulus 45 GPa (high-pressure form)."], "structure": {"origin_choice": 2, "cell": {"a": 3.661, "c": 10.553}, "sites": [["Zn", "2a", 0.75, 0.25, 0.75], ["Cl", "4d", 0.25, 0.25, 0.1222]], "relaxed_in": "r²SCAN+rVV10", "starting_structure": "a calculated one from the Materials Project"}, "ground_state": {"method": "r²SCAN+rVV10", "program": "dft", "energy_above_hull_meV_per_atom": 0, "band_gap_eV": 4.42, "magnetic_order": "none"}, "notes_on_the_results": {"notes": ["With 2% less and more volume (steps of 0.02 in ln V), and the shape and atoms relaxed, the pressure changes by +0.42 and −0.34 GPa, which is a bulk modulus of 19.0 GPa. Each 1% of volume changes a by 0.12% and c by 0.75%.", "The r²SCAN+rVV10 gap changes by −1 meV when squeezed and by +3 meV when stretched, so dE/d ln V is 0.11 eV and dE/dP is −5.5 meV per GPa. The two sides differ, so that slope is rough.", "The gap stays direct, so the least direct gap has nearly the same slope.", "A slope of under 1 eV in the volume is within the method's error, so even its sign is unsure."]}, "run_times": {"this_property": ["r²SCAN+rVV10 relaxation in a fixed cell, 5 runs (6 atoms, 256 k-points): from 9 s (1 step) to 14 s (3 steps) on 4 vCPUs (AMD EPYC), summing to 56 s.", "r²SCAN+rVV10 single point with band energies, 3 runs (6 atoms, bands at 24 k-points): from 6 s (100 k-points) to 6 s (72 k-points) on 4 vCPUs (AMD EPYC), summing to 18 s.", "Together these used 4.9 vCPU-minutes."]}}